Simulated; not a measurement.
{"material": "amorphous La₀.₈Ta₀.₂O₁.₇ on GaN", "family": "amorphous insulators on GaN and silicon carbide", "design": {"channel": "GaN", "host": "La", "guest": "Ta", "share": 0.2, "nitrogen": 0}, "what": "one cell of amorphous La₀.₈Ta₀.₂O₁.₇", "formula": "La27Ta7O58", "method": "Quenched from the melt with the learned potential PET-MAD, which also gave the vibrations, and relaxed with its cell in r²SCAN (our DFT code). The gap with vibrations is from one snapshot, so its difference from the gap at rest is noisy. A gap is at Γ. It passes over one filled level for every 20 anions, and up to as many empty ones that are spread over fewer than ten atoms. The optical permittivity is from r²SCAN in VASP.", "check_against_measurements": {"summary": "Barriers for holes were compared with 18 photoemission values from three groups, mostly of simple oxides on GaN. A change of insulator within one group's values was 0.63 eV off, against 1.03 eV for predicting no change, but among the metal oxides alone it was hardly better than predicting no change. Barriers for electrons failed the same check (1.6 eV off, no better than no change), and oxynitrides, the interface's own dipole and the other properties are unchecked.", "properties": {"barrier for holes": {"bar": "missed, with an error in a change of 0.63 eV, where 0.5 was allowed and predicting no change gives 1.03", "least_change_taken_as_resolved": "0.65 eV"}}, "failed": {"barrier for electrons": "an error in a change of 1.63 eV, against a bar of 0.50 and 1.60 for predicting no change"}}, "known_limit": "Against 12 measured cases on GaN and SiC, ten of this method's conduction edges were within about 0.8 eV, as often high as low. MgO's was about 3 eV too low, and that of an oxide of Al and Ti 1.5 eV too high. So a change in the barrier for electrons between insulators was no better than predicting none.", "caveats": ["By our own rule, a cell is partly crystallised if its cations' strongest Bragg peak is over half a perfect crystal's. Glassy ones have 0.15 to 0.4 of it, and some lie between.", "The hybrid's gaps of these glasses can miss those of real films by about 2 eV either way. Silica's is 9.9 eV against a measured 8.9 (Afanas'ev and Stesmans, 2000), and MgO's barriers on GaN are 2.3 eV for holes and 0.1 for electrons, against a measured 1.2 and 2.8 (Supardan and colleagues, 2019)."], "quench_ps": 14.1, "partly_crystallised": false, "density_g_cm3": 6.562, "optical_permittivity_zz": 4.125, "gap_ev": {"r2scan": 3.855, "hse06": 4.873, "dielectric_dependent_pbe0": 5.555, "dielectric_dependent_pbe0_with_vibrations": 5.202}, "cations": {"La": {"anions_around": 6.926, "median_bond_angstrom": 2.489}, "Ta": {"anions_around": 5.714, "median_bond_angstrom": 1.962}}, "largest_force_left_ev_angstrom": 0.202, "structure_from_learned_potential": {"lattice_angstrom": [[11.418, 0.0, 0.0], [0.0, 11.418, 0.0], [0.0, 0.0, 11.418]], "sites_fractional": [["La", 0.5502, 0.1778, 0.5258], ["O", 0.4152, 0.8181, 0.6529], ["Ta", 0.781, 0.9469, 0.8026], ["La", 0.3015, 0.1689, 0.0265], ["O", 0.1035, 0.1525, 0.9379], ["La", 0.0577, 0.9476, 0.2722], ["Ta", 0.5267, 0.6776, 0.0095], ["La", 0.795, 0.457, 0.0111], ["O", 0.6454, 0.3101, 0.6457], ["La", 0.5432, 0.9592, 0.2331], ["O", 0.4412, 0.535, 0.9489], ["O", 0.9785, 0.1407, 0.2782], ["La", 0.511, 0.3884, 0.7871], ["O", 0.663, 0.741, 0.4729], ["O", 0.6888, 0.6608, 0.0007], ["O", 0.4923, 0.7328, 0.851], ["O", 0.6466, 0.3096, 0.3994], ["La", 0.3151, 0.6618, 0.2679], ["O", 0.6726, 0.3353, 0.8941], ["O", 0.1761, 0.2874, 0.4412], ["La", 0.7789, 0.4163, 0.5205], ["O", 0.9082, 0.0122, 0.702], ["La", 0.0816, 0.378, 0.2584], ["O", 0.0014, 0.9666, 0.0714], ["O", 0.4738, 0.0953, 0.1044], ["Ta", 0.3245, 0.1733, 0.7397], ["Ta", 0.0864, 0.7531, 0.5151], ["O", 0.1997, 0.6381, 0.5684], ["La", 0.0256, 0.1751, 0.5374], ["La", 0.2822, 0.6839, 0.7618], ["O", 0.4076, 0.0608, 0.3763], ["La", 0.5723, 0.6778, 0.65], ["O", 0.5097, 0.6052, 0.1749], ["La", 0.5387, 0.3987, 0.2504], ["O", 0.1979, 0.5248, 0.8702], ["O", 0.1553, 0.7823, 0.8882], ["Ta", 0.2808, 0.1747, 0.3662], ["La", 0.9516, 0.1584, 0.0587], ["O", 0.8226, 0.082, 0.9086], ["La", 0.6335, 0.16, 0.0035], ["O", 0.9647, 0.8669, 0.438], ["O", 0.7412, 0.814, 0.6965], ["O", 0.6517, 0.0333, 0.4001], ["O", 0.7009, 0.3046, 0.1443], ["O", 0.1565, 0.3656, 0.05], ["O", 0.1241, 0.8498, 0.6384], ["O", 0.4201, 0.5421, 0.6717], ["O", 0.183, 0.7955, 0.3802], ["O", 0.1837, 0.0525, 0.4376], ["O", 0.4644, 0.5685, 0.4003], ["La", 0.8821, 0.6632, 0.7365], ["La", 0.8889, 0.6205, 0.3109], ["O", 0.4753, 0.1694, 0.8409], ["La", 0.4803, 0.9444, 0.8116], ["O", 0.2173, 0.1745, 0.2188], ["O", 0.9476, 0.3299, 0.6604], ["O", 0.2068, 0.5133, 0.3373], ["O", 0.401, 0.2951, 0.3831], ["O", 0.9525, 0.5149, 0.1513], ["O", 0.963, 0.7617, 0.1859], ["O", 0.458, 0.7994, 0.3465], ["La", 0.0606, 0.6567, 0.0181], ["O", 0.3011, 0.314, 0.8634], ["O", 0.6859, 0.7796, 0.2385], ["O", 0.6963, 0.5459, 0.3292], ["O", 0.8914, 0.8358, 0.8772], ["O", 0.6588, 0.9288, 0.9195], ["O", 0.2472, 0.5887, 0.092], ["O", 0.3921, 0.3541, 0.0924], ["O", 0.7362, 0.0382, 0.1516], ["O", 0.1629, 0.1814, 0.7004], ["La", 0.3359, 0.9096, 0.4978], ["La", 0.0843, 0.9664, 0.8432], ["O", 0.7298, 0.5512, 0.6797], ["O", 0.6688, 0.0354, 0.6994], ["O", 0.3884, 0.2917, 0.6361], ["La", 0.7787, 0.1825, 0.3067], ["O", 0.3943, 0.0608, 0.6349], ["La", 0.808, 0.859, 0.0761], ["La", 0.7808, 0.9398, 0.5208], ["Ta", 0.5926, 0.681, 0.3365], ["La", 0.3127, 0.4554, 0.5102], ["O", 0.9091, 0.3115, 0.927], ["O", 0.4734, 0.8167, 0.0746], ["O", 0.2919, 0.0332, 0.8481], ["O", 0.9385, 0.5584, 0.8936], ["La", 0.7982, 0.2279, 0.7541], ["O", 0.9208, 0.4101, 0.3768], ["O", 0.8287, 0.1576, 0.512], ["Ta", 0.291, 0.4557, 0.0011], ["La", 0.08, 0.3478, 0.8313], ["O", 0.9567, 0.6496, 0.5323]]}, "structure_after_r2scan": {"lattice_angstrom": [[11.586, 0.113, -0.353], [0.113, 11.178, -0.232], [-0.353, -0.232, 11.634]], "sites_fractional": [["La", 0.566, 0.1795, 0.5294], ["O", 0.4127, 0.8243, 0.7004], ["Ta", 0.7935, 0.9541, 0.7649], ["La", 0.2858, 0.1663, 0.0359], ["O", 0.1021, 0.1229, 0.9358], ["La", 0.0632, 0.967, 0.3052], ["Ta", 0.5167, 0.6749, 0.0231], ["La", 0.818, 0.4822, 0.0026], ["O", 0.6518, 0.3301, 0.6519], ["La", 0.5517, 0.9725, 0.2352], ["O", 0.4207, 0.5391, 0.9456], ["O", 0.984, 0.169, 0.2151], ["La", 0.5169, 0.4049, 0.7982], ["O", 0.5751, 0.7723, 0.509], ["O", 0.6413, 0.6275, 0.9383], ["O", 0.4067, 0.773, 0.9398], ["O", 0.6636, 0.3086, 0.4123], ["La", 0.2904, 0.6706, 0.2738], ["O", 0.6782, 0.3511, 0.9069], ["O", 0.1877, 0.3046, 0.4392], ["La", 0.7887, 0.4372, 0.5302], ["O", 0.9233, 0.0527, 0.7214], ["La", 0.0657, 0.3612, 0.2586], ["O", 0.0209, 0.9078, 0.1132], ["O", 0.4663, 0.0683, 0.0701], ["Ta", 0.3344, 0.1847, 0.745], ["Ta", 0.0875, 0.7019, 0.4837], ["O", 0.1959, 0.62, 0.5932], ["La", 0.0342, 0.2046, 0.5388], ["La", 0.2965, 0.6692, 0.7844], ["O", 0.4222, 0.0606, 0.3942], ["La", 0.6097, 0.7012, 0.6985], ["O", 0.516, 0.6179, 0.1783], ["La", 0.5382, 0.4051, 0.2713], ["O", 0.1948, 0.5115, 0.8706], ["O", 0.1334, 0.7782, 0.8482], ["Ta", 0.293, 0.1758, 0.3833], ["La", 0.9452, 0.1011, 0.0308], ["O", 0.7651, 0.0706, 0.8994], ["La", 0.6224, 0.1863, 0.015], ["O", 0.9696, 0.7938, 0.3689], ["O", 0.7975, 0.8206, 0.6527], ["O", 0.6705, 0.0518, 0.3937], ["O", 0.6749, 0.3103, 0.1657], ["O", 0.1585, 0.3618, 0.0569], ["O", 0.0596, 0.8182, 0.6056], ["O", 0.4497, 0.5607, 0.6787], ["O", 0.2033, 0.8067, 0.4064], ["O", 0.2004, 0.0645, 0.4574], ["O", 0.4369, 0.5787, 0.3897], ["La", 0.9397, 0.6736, 0.7188], ["La", 0.8569, 0.6354, 0.2898], ["O", 0.4902, 0.183, 0.8361], ["La", 0.475, 0.9523, 0.8575], ["O", 0.233, 0.156, 0.2349], ["O", 0.9357, 0.3319, 0.6716], ["O", 0.1448, 0.5745, 0.3613], ["O", 0.4114, 0.3013, 0.3994], ["O", 0.9142, 0.4671, 0.1884], ["O", 0.8624, 0.6901, 0.0992], ["O", 0.4429, 0.8116, 0.3147], ["La", 0.0537, 0.7147, 0.009], ["O", 0.3002, 0.3053, 0.8818], ["O", 0.6903, 0.7936, 0.3093], ["O", 0.6778, 0.5625, 0.3711], ["O", 0.9074, 0.8637, 0.8679], ["O", 0.6637, 0.8657, 0.8326], ["O", 0.2322, 0.6013, 0.0917], ["O", 0.3917, 0.3637, 0.1057], ["O", 0.7319, 0.0396, 0.1411], ["O", 0.1692, 0.1874, 0.7027], ["La", 0.3661, 0.9014, 0.5159], ["La", 0.1063, 0.9712, 0.7825], ["O", 0.7637, 0.5768, 0.6835], ["O", 0.7002, 0.0498, 0.6554], ["O", 0.3808, 0.3132, 0.6519], ["La", 0.7953, 0.1925, 0.3011], ["O", 0.4021, 0.0699, 0.6401], ["La", 0.7687, 0.8551, 0.0307], ["La", 0.7978, 0.9141, 0.4733], ["Ta", 0.569, 0.6982, 0.3629], ["La", 0.3246, 0.4673, 0.5221], ["O", 0.9125, 0.297, 0.9408], ["O", 0.5827, 0.8254, 0.0785], ["O", 0.2967, 0.0473, 0.8472], ["O", 0.9531, 0.5691, 0.8926], ["La", 0.7905, 0.2403, 0.7694], ["O", 0.9258, 0.3282, 0.4127], ["O", 0.9266, 0.0542, 0.426], ["Ta", 0.2826, 0.4583, 0.0088], ["La", 0.0754, 0.3373, 0.8464], ["O", 0.9499, 0.6102, 0.5072]]}, "run_times": ["r²SCAN and HSE06 on the channel's crystal in our DFT code (4 atoms): 11 s on 16 vCPUs (Intel Xeon).", "melt, quench and vibrations of the glass with PET-MAD, 6 runs (92 atoms): 777 to 932 s each on 4 vCPUs (Intel Xeon).", "r²SCAN relaxation of the glass in our DFT code, 6 runs (92 atoms): 192 to 1,017 s each on 16 vCPUs (AMD EPYC, Intel Xeon).", "levels of the glass in our DFT code, once with HSE06 and twice with dielectric-dependent PBE0, 6 runs (92 atoms): 218 to 322 s each on 16 vCPUs (AMD EPYC).", "melt and quench of the insulator on the channel with PET-MAD, 10 runs (274 atoms): 788 to 3,879 s each on 16 vCPUs (AMD EPYC, Intel Xeon).", "r²SCAN relaxation of the stack in our DFT code, 10 runs (364 atoms): 490 to 1,588 s each on 16 vCPUs (AMD EPYC, Intel Xeon)."]}